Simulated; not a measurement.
{"formula": "Na2Nb2MoS6", "space_group": "R32", "property": "band gap", "method": {"name": "HSE06, without phonons or spin–orbit coupling, but for the values that name the coupling", "program": "dft", "known_error": "In our tests on 150 semiconductors to which it gave 1 to 4 eV, HSE06 missed the measured gap by 0.3 eV on average, and was up to about 1 eV too narrow in ionic ones."}, "notes": ["Coordinates of k are in the reciprocal axes of the conventional cell."], "values": {"band_gap_eV": 1.5, "gap_type": "indirect", "valence_top_at": "zone-boundary point k = (0, 0, 1.5)", "conduction_bottom_at": "Γ", "least_direct_gap_eV": 1.59, "least_direct_gap_at": "zone-boundary point k = (0, 0, 1.5)", "band_gap_with_spin_orbit_eV": 1.49}, "structure": {"cell": {"a": 5.768, "c": 21.854}, "sites": [["Na", "6c", 0, 0, 0.1675], ["Nb", "6c", 0, 0, 0.3335], ["Mo", "3a", 0, 0, 0], ["S", "18f", 0.0012, 0.3291, 0.0709]], "relaxed_in": "r²SCAN", "starting_structure": "a calculated one, made by putting other elements into a structure from the Materials Project or the Crystallography Open Database and relaxing it with the learned potential PET-OMat"}, "ground_state": {"method": "r²SCAN", "program": "dft", "energy_above_hull_meV_per_atom": 0, "band_gap_eV": 1.16, "magnetic_order": "none"}, "notes_on_the_results": {"notes": ["The gap with spin–orbit coupling is HSE06's, less the 0.01 eV that the coupling takes from the gap in r²SCAN on this structure."]}, "run_times": {"this_property": ["HSE06 single point with band energies (11 atoms, 108 k-points, bands at 3 k-points): 69 s on 16 vCPUs (Intel Xeon).", "r²SCAN+SOC single point with band energies (11 atoms, 50 k-points, with a search for the band edges over many further k-points): 16 s on 16 vCPUs (AMD EPYC).", "Together these used 23 vCPU-minutes.", "Of these, the runs added for a study of the band edges with spin–orbit coupling (methods run: r²SCAN+SOC) used 4.3 vCPU-minutes.", "A calculation may also rest on runs that weren't added for it."]}}